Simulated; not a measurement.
{"property": "capture of carriers at a defect's level", "host": "α-Al₂O₃", "formula": "Al2O3", "space_group": "R-3c", "defect": "C on a site of O next to Si on a site of Al", "symbol": "C_O–Si_Al", "level": "(+3/+2)", "series": ["Capture at the levels of C_O–Si_Al in α-Al₂O₃", "Capture at the (+3/+2) level of C_O in α-Al₂O₃, alone and with a neighbouring defect", "Capture at the (+3/+2) level of Si_Al in α-Al₂O₃, alone and with a neighbouring defect"], "method": "Every value is calculated by DFT, and not measured, in our plane-wave PAW DFT code. Each is under its method's name: the screened hybrid HSE06; DD-r²SCAN, which is r²SCAN with a share of 1/ε∞ = 0.322 of unscreened exact exchange; the middle-range hybrid HISS; or plain r²SCAN, whose gap is too narrow. The cell has 190 sites, on r²SCAN's lattice, with one mean-value k-point and smooth cutoffs centred on 510 eV (HSE06 and HISS) and 540 eV (DD-r²SCAN and r²SCAN). Each charge's start came from a search of many sites, shapes and spins in r²SCAN and HSE06, on an earlier build. HSE06 relaxed those starts. To find two states that a downhill path joins, one charge's structure is then given the other charge and relaxed. Each method relaxed both states at those spins, and followed each along the line through the minima, with closed shells kept unpolarised. Lower electronic states were searched for at both minima's structures, and not at the other points. The points take a looser SCF tolerance than the default, which moved a test's energy by under 0.2 meV. Where the carrier leaves its orbital on the defect, the difference of the two curves is extended as a straight line. Levels have Kumagai and Oba's correction (Phys. Rev. B 89, 195205), and count from that method's own band edges. The ions beyond the cell are added, as a second vibration that a point charge displaces, to the relaxation energies, Huang–Rhys factors, light, barriers and cross-sections. Cross-sections follow Alkauskas, Yan and Van de Walle (Phys. Rev. B 90, 075202), on each method's anharmonic curves. All take HSE06's electron–phonon coupling with the bands within 26 meV of the edge, uncorrected for the cell's charge, and a point charge's Sommerfeld factor at HSE06's harmonic mean mass. That analysis is by our own code. There is no spin–orbit coupling, dispersion term, vibrational entropy or narrowing of the gap by vibrations.", "lab_check": {"result": "This kind missed most of the marks that were set before it was compared with measurements. Only its levels passed. The figures are HSE06's, mostly for Si, Ge and GaN, and no gate oxide or silicon nitride was checked.", "levels": "Passed in HSE06 and DD-r²SCAN, and missed in the other two. 55 of 57 were found, and missed by 0.13 eV on average (10% of the gap), and by up to 0.67. DD-r²SCAN's missed by 0.13, HISS's by 0.18 and r²SCAN's by 0.28. Differences within a host missed by 0.14 eV, which is 90% of their mean size, though those over 0.2 eV had the right sign in 93% of pairs. The only three in oxides (Ga₂O₃ and ZnO) were all about 0.4 eV too shallow (34 to 71% of their depth). HSE06's gaps of GaN and AlN are 8% too narrow, and the other hybrids' 5 to 16% too wide. Oxides' gaps may be further off.", "relaxation_energies": "Missed. 20 were too large by 0.17 eV on average (53% of the measured mean), as an offset and not a factor, and the other hybrids' were larger still. In GaN about 0.07 eV of that comes from how the measured ones are defined. Changes within a host were good to 28%, and those over 0.1 eV had the right sign in 96% of pairs. Ten phonon energies were 37% too low, largely as they leave out the ions beyond the cell.", "light": "Missed. All 16 energies were too low, by 0.45 eV on average (17%; DD-r²SCAN's missed by 12% and HISS's by 11%) and by up to 1.3 in ZnO, though changes over 0.2 eV within a host all had the right sign. Ten widths in GaN were within 11% on average, but their order was unreliable.", "cross_sections": "Missed badly. 30 of 44 got a value. The 16 that release under three times their relaxation energy were off by a median factor of 10, and by up to 10⁵. The other 14 were off by a median factor of about 6,000, and by up to 10¹⁰ or more, nearly all too low, as were all 7 at attractive centres.", "barriers": "Missed. The cross-sections' own had a value for only 11, which missed by 0.02 eV on average, or as much as their size. Of the 16 classical barriers on the curves, 8 were under 0.1 eV, and the rest were 0.12 to 2.3 eV. So a high barrier or a small cross-section here doesn't show that the real capture is slow."}, "known_error": "A random sample, of 69 levels of 25 defects, was repeated in HSE06 in a cell about twice as large, at one k-point. In gaps over 2 eV the levels moved by 0.3% of the gap on average, the relaxation energies by 1.5% of their mean and the barriers by 5% of theirs. In narrower gaps those were 1.3%, 7% and 27%, the last mostly in a few cases. Cross-sections typically moved under twofold, but at worst by over 10⁵ (in Ge). By the later, fuller set of those repeats, about one in nine distances between the minima, and one in seven Huang–Rhys factors, moved by 10% or more. Searching 26 crossings in all coordinates changed their barriers by about 20% of their mean, and lowered 5 by over 0.1 eV. In a small cell, VASP's HSE06 repeated 172 sums of the two relaxation energies to 0.3% of their mean in the wider gaps, and to 0.5% in the narrower. In one more it ended in another electronic state, and was 55% higher. A barrier that rests on an extended curve is rough. Searching 61 defects again, with three times the random moves, found a lower state at 7 of their 183 stable charges (4%).", "definitions": "Q is the mass-weighted distance along the straight line from the higher charge's minimum (x = 0) to the lower's (x = 1). A charge's relaxation energy is its energy at the other's structure above its own minimum. Its phonon energy is from the cell's curvature along Q about that minimum, and its Huang–Rhys factor counts the phonons in its relaxation. A barrier on the curves is the least classical energy at which the two states meet, with the carrier at its band's edge. Tunnelling or a crossing off the line can make a real activation energy far lower, and a repulsive centre's field adds to it. Marcus's is (released − λ)²/4λ, for the mean relaxation energy λ, where the two are within twofold. A capture is inverted if it releases more than the final charge's relaxation energy. Light's energies are vertical ones, between the level and that band's edge. They're given where they lie in the gap and both charges keep the carrier on the defect, and don't show that it glows. A width is at half height, for a Gaussian. It takes one vibration along the line for all those in the cell, and so is narrower than they would give wherever soft and stiff ones both take part. A cross-section is for direct capture by many phonons alone, into one final structure, and is the coefficient over √(3kT/m), with the density-of-states mass. It leaves out capture through excited or hydrogen-like states, other vibrations, Auger capture and light, so a real one can be far larger. The carrier is taken to be in its band, though many oxides trap holes by themselves. A host's atom between the sites, with an empty site beside it, has sometimes just swung aside by about 1 Å, with its bonds whole. A small v is a vacancy.", "notes_with_values_in_HSE06_unless_they_name_another_method": ["Some of these results are doubtful; see the notes after them."], "band_gap_eV": {"HSE06": 8.11, "DD-r²SCAN": 10.15, "HISS": 9.45, "r²SCAN": 7.15}, "level_above_valence_band_eV": {"HSE06": 2.23, "DD-r²SCAN": 3.09, "HISS": 2.79, "r²SCAN": 1.23}, "distance_between_the_minima_u½Å": {"HSE06": 3.58, "DD-r²SCAN": 3.59, "HISS": 3.62, "r²SCAN": 3.45}, "longest_move_of_an_atom_Å": {"HSE06": 0.55, "DD-r²SCAN": 0.56, "HISS": 0.57, "r²SCAN": 0.53}, "part_of_each_relaxation_energy_from_ions_beyond_the_cell_eV": 0.39, "states": [{"charge": 3, "net_spin_μB": 0, "structure_in_HSE06": "One C lies between the sites, with 2 O at 1.50 to 1.54 Å, 1 Si at 1.97 Å and 2 Al at 2.07 to 2.19 Å. One Si lies on a 6-fold site of Al, with 5 O at 1.76 to 1.94 Å and 1 C at 1.97 Å. Those two atoms are 1.97 Å apart. Of the host's other atoms, these have drawn apart: Al–O from 1.97 to 2.72 Å.", "relaxation_energy_eV": {"HSE06": 2.1, "DD-r²SCAN": 2.21, "HISS": 2.27, "r²SCAN": 1.79}, "phonon_energy_meV": {"HSE06": 70, "DD-r²SCAN": 70, "HISS": 74, "r²SCAN": 62}, "Huang_Rhys_factor": {"HSE06": 28.0, "DD-r²SCAN": 30.0, "HISS": 29.0, "r²SCAN": 26.0}}, {"charge": 2, "net_spin_μB": 1, "structure_in_HSE06": "One C lies 0.55 Å from a 4-fold site of O, with 1 O at 1.52 Å, 1 Si at 1.88 Å and 2 Al at 2.07 to 2.08 Å. One Si lies on a 6-fold site of Al, with 5 O at 1.78 to 1.92 Å and 1 C at 1.88 Å. Those two atoms are 1.88 Å apart. Of the host's other atoms, these have drawn apart: Al–O from 1.97 to 2.86 Å.", "relaxation_energy_eV": {"HSE06": 4.57, "DD-r²SCAN": 4.94, "HISS": 5.0, "r²SCAN": 4.43}, "phonon_energy_meV": {"HSE06": 54, "DD-r²SCAN": 55, "HISS": 55, "r²SCAN": 54}, "Huang_Rhys_factor": {"HSE06": 82.0, "DD-r²SCAN": 86.0, "HISS": 87.0, "r²SCAN": 79.0}}], "electron_capture": {"reaction": "C_O–Si_Al(+3) + e⁻ → C_O–Si_Al(+2)", "centre": "attractive", "energy_released_eV": {"HSE06": 5.88, "DD-r²SCAN": 7.06, "HISS": 6.65, "r²SCAN": 5.93}, "barrier_rests_on_an_extended_curve_in": "HSE06, DD-r²SCAN, HISS and r²SCAN", "barrier_on_the_curves_eV": {"HSE06": "0.1 to 0.4, by where the extension begins", "DD-r²SCAN": "0.4 to 0.6, by where the extension begins", "HISS": "0.2 to 0.6, by where the extension begins"}, "emitted_light_eV": {"HSE06": 1.31, "DD-r²SCAN": 2.12, "HISS": 1.65, "r²SCAN": 1.5}, "its_width_at_0_K_eV": {"DD-r²SCAN": 0.97, "r²SCAN": 0.97}, "absorbed_light_that_frees_the_carrier_eV": {"HSE06": 7.99, "DD-r²SCAN": 9.27, "HISS": 8.93}, "doubts_on_the_cross_section": "An attractive centre often captures much faster through its hydrogen-like states.", "direct_multiphonon_cross_section_at_300_K_cm²": {"r²SCAN": 2.4e-16}, "in_HSE06": {"coupling_eV_per_u½Å": 0.013, "coupling_taken_at": "C_O–Si_Al(+2)", "Sommerfeld_factor_at_300_K": 30.0}}, "hole_capture": {"reaction": "C_O–Si_Al(+2) + h⁺ → C_O–Si_Al(+3)", "centre": "repulsive", "energy_released_eV": {"HSE06": 2.23, "DD-r²SCAN": 3.09, "HISS": 2.79, "r²SCAN": 1.23}, "barrier_on_the_curves_eV": {"HSE06": 0.01, "HISS": 0.09}, "emitted_light_eV": {"HSE06": 0.13, "DD-r²SCAN": 0.88, "HISS": 0.52}, "its_width_at_0_K_eV": {"DD-r²SCAN": 0.61}, "absorbed_light_that_frees_the_carrier_eV": {"HSE06": 6.8, "DD-r²SCAN": 8.03, "HISS": 7.79, "r²SCAN": 5.65}, "doubts_on_the_cross_section": "The coupling was taken at a minimum beyond the stretch over which the curves follow one orbital, so it may be another orbital's. A point charge overstates the repulsion of so heavy or weakly screened a carrier.", "direct_multiphonon_cross_section_at_300_K_cm²": {"HSE06": 6.8e-21, "DD-r²SCAN": 9.9e-23, "HISS": 1.4e-21, "r²SCAN": 5.1e-22}, "its_range_among_the_hybrids_in_decades": 1.8, "in_HSE06": {"coupling_eV_per_u½Å": 0.0061, "coupling_taken_at": "C_O–Si_Al(+3)", "Sommerfeld_factor_at_300_K": 5.9e-06, "coefficient_at_300_K_cm³_per_s": 5.4e-14, "cross_section_cm²": {"150 K": 1.8e-22, "450 K": 3.5e-20}, "its_activation_energy_near_300_K_eV": 0.12}}, "agreement_between_methods": {"the_level_lies": {"in the gap's lower half": "HSE06, DD-r²SCAN, HISS and r²SCAN"}, "the_electron's_capture_is": {"inverted": "HSE06, DD-r²SCAN, HISS and r²SCAN"}, "the_hole's_capture_is": {"inverted": "HSE06, DD-r²SCAN and HISS", "not inverted": "r²SCAN"}, "range_of_λ_among_the_hybrids_as_percent_of_its_mean": 9}, "atoms_in_HSE06": {"orbital_that_takes_the_carrier": "By Löwdin's projections at x = 0.4 and one k-point, which can make like atoms differ, it has 56% on C1 (mostly p) and 19% on O2 (mostly p), and 1% on the half of the atoms that is furthest from the defect.", "bonds_and_near_distances_that_change_most_Å_from_+3_to_+2": ["O2–C1 1.541 → 2.512", "Al3–C1 3.002 → 2.442", "Al4–O2 2.523 → 1.990", "Al2–C1 2.192 → 2.069", "C1–Si1 1.973 → 1.876", "Al5–O9 2.048 → 1.951"], "columns": "atom | place at x = 0, in Å from the defect's middle | move to x = 1, in Å | moments at x = 0 and 1, in μB | Bader charges likewise", "nearest_atoms": ["C1 | 0.30 0.52 0.79 | -0.09 0.31 -0.39 | 0.00 0.55 | -0.48 -1.09", "Si1 | -0.30 -0.52 -0.79 | -0.03 0.05 -0.08 | 0.00 0.04 | 3.22 3.24", "O1 | -0.79 0.89 1.75 | 0.08 -0.01 -0.14 | 0.00 0.05 | -1.44 -1.42", "O2 | 1.14 -0.24 1.83 | 0.35 -0.03 0.43 | 0.00 0.05 | -1.43 -1.70", "O3 | 0.61 -1.85 -0.09 | -0.02 0.11 0.05 | 0.00 0.03 | -1.71 -1.70", "O4 | -1.91 -0.52 -0.04 | -0.01 0.00 -0.02 | 0.00 0.00 | -1.71 -1.71", "O5 | -0.97 -1.59 -2.08 | -0.01 0.00 -0.02 | 0.00 0.00 | -1.71 -1.72", "O6 | 1.15 -0.34 -2.01 | -0.01 0.00 -0.03 | 0.00 0.00 | -1.70 -1.71", "O7 | -0.93 0.86 -1.99 | -0.05 0.01 -0.09 | 0.00 0.02 | -1.70 -1.71", "Al1 | 2.28 1.10 0.92 | -0.08 -0.07 0.04 | 0.00 0.05 | 2.56 2.56", "Al2 | -0.11 2.58 1.39 | 0.01 0.04 -0.01 | 0.00 0.04 | 2.58 2.57", "O8 | -1.61 2.40 0.01 | -0.08 0.04 -0.01 | 0.00 0.05 | -1.71 -1.70", "Al3 | -0.31 2.50 -1.38 | -0.02 -0.04 0.05 | 0.00 0.05 | 2.58 2.58", "Al4 | 2.19 1.17 3.64 | -0.01 -0.11 -0.06 | 0.00 0.00 | 2.58 2.59", "O9 | 3.00 -0.32 4.32 | 0.07 -0.01 0.07 | 0.00 0.00 | -1.72 -1.72", "Al5 | 4.51 -0.33 5.70 | 0.00 -0.01 0.01 | 0.00 0.00 | 2.59 2.59"]}, "curves_in_HSE06": {"columns": "x | Q in u½Å | the cell's energy in eV above its own minimum, of C_O–Si_Al(+3) | of C_O–Si_Al(+2). Brackets mark a point that the curve leaves out, as one charge's electrons are changing their state there or before it, and a dash one that wasn't obtained.", "points": ["-0.41 | -1.48 | 2.681 | –", "-0.33 | -1.19 | 1.457 | –", "-0.24 | -0.86 | 0.617 | –", "-0.20 | -0.70 | 0.376 | (5.323)", "0.00 | 0.00 | 0.000 | (4.176)", "0.20 | 0.72 | 0.176 | 2.771", "0.40 | 1.43 | 0.503 | 1.542", "0.60 | 2.15 | 0.857 | 0.682", "0.80 | 2.86 | 1.240 | 0.172", "1.00 | 3.58 | 1.710 | 0.000", "1.18 | 4.23 | 2.275 | 0.147", "1.36 | 4.88 | 3.047 | 0.613", "1.54 | 5.53 | 4.072 | 1.419", "1.72 | 6.17 | 5.438 | 2.627"]}, "host_crystal": {"primitive_cell_Å": ["-4.7596 0.0000 0.0000", "2.3798 -4.1219 0.0000", "-2.3798 1.3740 4.3321"], "supercell_matrix": [[-2, -3, -1], [0, 2, -1], [3, 0, -1]], "nearest_image_Å": 12.7, "means_over_directions_in_r²SCAN": {"optical_permittivity": 3.1, "static_permittivity": 10.1, "mean_longitudinal_optical_phonon_meV": 108}, "masses_of_one_band_and_valley_in_HSE06": {"electron": {"density_of_states": 0.38, "harmonic_mean": 0.38}, "hole": {"density_of_states": 2.1, "harmonic_mean": 0.9}}}, "notes_on_the_results": {"notes_with_values_in_HSE06_unless_they_name_another_method": ["This C_O–Si_Al(+3) lies 0.06 eV above the lowest that was found at that charge. The level between the two charges' lowest states is at 2.29 eV from the valence band's edge.", "At the other charge's structure C_O–Si_Al(+3) has a lower electronic state than the one whose values are given: by 0.08 eV in DD-r²SCAN (net spin 0 μB).", "In the search for starts this pair at +3 lay above its separated parts at every Fermi level, so there it isn't bound, and would last only while they can't move.", "When the lowest C_O–Si_Al(+3) was given an electron, it relaxed to a state 0.36 eV above the lowest C_O–Si_Al(+2).", "In HSE06 and HISS the range of the electron's barrier includes an extension from a point at which two orbitals seem to mix, which tends to be too high.", "In HSE06 and HISS the carrier changes its orbital on the defect between the minima. The curves keep to one orbital, so barriers beyond that change are less sure."]}, "run_times": ["HSE06 relaxation and search for lower electronic states in our DFT code, 4 runs (190 atoms): 19 to 28 s each on one H100.", "HSE06 in our DFT code: both charges' relaxations, the points of both curves, and the searches for lower electronic states (190 atoms): 174 s on one H100.", "HSE06 relaxation of the perfect supercell, and band edges in the primitive cell, in our DFT code (190 atoms): 22 s on one H200.", "HSE06 electron–phonon couplings with the band edges in our DFT code (190 atoms): 105 s on one H100.", "DD-r²SCAN in our DFT code: both charges' relaxations, the points of both curves, and the searches for lower electronic states (190 atoms): 239 s on one H100.", "DD-r²SCAN relaxation of the perfect supercell, and band edges in the primitive cell, in our DFT code (190 atoms): 14 s on one H200.", "HISS in our DFT code: both charges' relaxations, the points of both curves, and the searches for lower electronic states (190 atoms): 216 s on one H100.", "HISS relaxation of the perfect supercell, and band edges in the primitive cell, in our DFT code (190 atoms): 28 s on one H200.", "r²SCAN in our DFT code: both charges' relaxations, the points of both curves, and the searches for lower electronic states (190 atoms): 581 s on 32 vCPUs (Intel Xeon 6975P-C).", "r²SCAN relaxation of the perfect supercell, and band edges in the primitive cell, in our DFT code (190 atoms): 12 s on 32 vCPUs (AMD EPYC)."]}